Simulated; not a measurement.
{"formula": "HgGeSe", "space_group": "Pmn2_1", "property": "surface energy and band edges", "of": {"face": "(0 1 1)", "terminations": ["Hg, with Se at 0.34 Å beneath it as cut", "Se, with Ge at 1.34 Å beneath it as cut"]}, "method": {"name": "r²SCAN+rVV10 on a slab", "program": "dft"}, "notes": ["The cut breaks 5.8 Hg–Se (3.39 Å) and 2.9 Ge–Se (2.58 Å) bonds per nm², besides 5.8 Hg–Hg (3.45 Å) and 2.9 Ge–Se (3.25 Å) contacts, for the two new faces together.", "The slab's two sides differ, so its energy and stress are their means, and any pair of numbers is in the order of the terminations.", "The slab is bare and stoichiometric. A learned potential (PET-OMat) chose its cut.", "The values leave out spin–orbit coupling."], "caution": "Some of these results are doubtful; see the notes after them.", "structure": {"cell": {"a": 3.644, "b": 7.457, "c": 5.806}, "sites": [["Hg", "2a", 0, 0.0284, 0], ["Ge", "2a", 0, 0.6318, 0.353], ["Se", "2a", 0, 0.6026, 0.7954]], "relaxed_in": "r²SCAN+rVV10", "starting_structure": "a calculated one from the Alexandria database", "slab": {"atoms": 30, "thickness_A": 22.9, "surface_cell": {"a": 3.64, "b": 9.45, "gamma": 90.0}}}, "values": {"mean_surface_energy_J_per_m2": null, "ionisation_energy_eV": null, "electron_affinity_eV": null}, "ground_state": {"method": "r²SCAN+rVV10", "program": "dft", "energy_above_hull_meV_per_atom": 83, "magnetic_order": "none"}, "notes_on_the_results": {"notes": ["As cut, the slab seems to have an electric field inside, from a polar cut or from charge that passes between its sides, and it wasn't relaxed. Another termination of this face needn't have one. Such a field tilts a slab's levels, and makes its energy depend on its thickness. So its figures are unreliable, and none is given as a value.", "The remaining notes are on the crystal's structure and ground state.", "The crystal's relaxation moved far from the starting structure.", "Another structure of this formula, one from Alexandria in space group P2_1/m, lies 12 meV per atom below the crystal.", "In r²SCAN+rVV10, a gap as narrow as this crystal's is often half the real one, or less."], "on_the_method": {"known_error": "None applies, since it gives no value."}}, "run_times": {"this_property": ["The learned potential PET-OMat, first guess at the structure, which DFT may not use (6 atoms): 15 s on 4 vCPUs (AMD EPYC).", "The learned potential PET-OMat, screening and relaxations of candidate slabs, 5 runs (at most 128 atoms): from 44 s (1 face) to 4.3 min (12 faces) on 16 vCPUs (AMD EPYC), summing to 7.8 min.", "r²SCAN+rVV10 single point, 22 runs: from 10 s (18 atoms, 40 k-points, cell with vacuum) to 4.0 min (42 atoms, 60 k-points, cell with vacuum) on 16 vCPUs, summing to 28 min.", "r²SCAN+rVV10 single point, 10 runs: from 15 s (12 atoms, 15 k-points, cell with vacuum) to 49 s (18 atoms, 40 k-points, cell with vacuum) on 4 vCPUs (Intel Xeon), summing to 4.4 min.", "r²SCAN+rVV10 relaxation in a fixed cell, 4 runs (28 k-points, cell with vacuum): from 14 s (12 atoms, 7 steps) to 28 s (18 atoms, 4 steps) on 16 vCPUs, summing to 83 s.", "r²SCAN+rVV10 single point with band energies, 2 runs (18 atoms, 40 k-points, bands at 33 k-points, cell with vacuum): 17 to 40 s each on 16 vCPUs.", "r²SCAN+rVV10 single point with band energies, 2 runs (6 atoms, bands at 1 k-point): 12 s (108 k-points) and 13 s (128 k-points) on 4 vCPUs (Intel Xeon).", "HSE06 single point with band energies (6 atoms, 108 k-points, bands at 6 k-points): 49 s on 16 vCPUs (Intel Xeon).", "HSE06 single point, 2 runs (12 atoms, 15 k-points, cell with vacuum): 16 to 40 s each on 16 vCPUs.", "Together these used 11 vCPU-hours.", "These runs were for 10 cuts of its faces together."]}}